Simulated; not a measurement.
{"formula": "MgGeF6", "space_group": "Fm-3m", "property": "effective masses", "method": {"name": "r²SCAN without spin–orbit coupling or phonons, as the bare bands' conductivity masses, averaged over each edge's carriers at 300 K", "program": "The DFT code and BoltzTraP2 26.3.1", "known_error": "We have no test on bands as narrow as its holes', whose masses depend strongly on the functional, and whose real carriers often hop as small polarons, while in our tests the electrons' masses of 12 semiconductors were 8% off HSE06's."}, "notes": ["The distance to the next band is the least at one k-point, among the states within 0.1 eV of the edge.", "The remaining notes are on the crystal's structure and ground state.", "The gap of a halide in r²SCAN is typically 25 to 35% too narrow, by our tests."], "caution": "The crystal's structure or ground state is in some doubt; see the notes after the results.", "values": {"electron_mass_mₑ": 0.61, "electron_density_of_states_mass_mₑ": 0.6, "effective_density_of_conduction_states_at_300_K_per_cm3": 1.2e+19, "conduction_bottom_at": "Γ", "distance_to_the_next_conduction_band_eV": 3.93, "hole_mass_mₑ": 3.6, "hole_density_of_states_mass_mₑ": 16, "effective_density_of_valence_states_at_300_K_per_cm3": 1.7e+21, "valence_top_at": "Γ", "distance_to_the_next_valence_band_eV": 0.0}, "structure": {"cell": {"a": 7.533}, "sites": [["Mg", "4a", 0, 0, 0], ["Ge", "4b", 0.5, 0.5, 0.5], ["F", "24e", 0.262, 0, 0]], "relaxed_in": "r²SCAN", "starting_structure": "a calculated one from the Open Quantum Materials Database"}, "ground_state": {"method": "r²SCAN", "program": "dft", "energy_above_hull_meV_per_atom": 14, "magnetic_order": "none"}, "notes_on_the_results": {"notes": ["Three bands meet at the valence top, to within 5 meV.", "The remaining notes are on the crystal's structure and ground state.", "The crystal lies 14 meV per atom above another structure of this formula, one built by analogy with a form of MgSnF₆, in space group R-3."]}, "run_times": {"this_property": ["r²SCAN single point with band energies, 4 runs (8 atoms, 5×5×5 k-mesh): from 5 s (bands at 1 k-point) to 11 s (bands at 146 k-points) on 4 vCPUs (AMD EPYC), summing to 31 s.", "r²SCAN single point with band energies, 2 runs (8 atoms, 5×5×5 k-mesh, bands at 320 k-points): 5 to 10 s each on 16 vCPUs (AMD EPYC).", "BoltzTraP2, band interpolation and Boltzmann transport (8 atoms, 4 bands, 216 irreducible k-points): 6 s on 4 vCPUs (Intel Xeon).", "Together these used 6.5 vCPU-minutes."]}}